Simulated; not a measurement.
{"formula": "CeMnSi2", "space_group": "Cmcm", "property": "plasma frequency and Fermi velocity", "method": {"name": "r²SCAN", "program": "The DFT code and BoltzTraP2 26.3.1", "known_error": "In our tests on 28 metals, its plasma frequencies missed the measured ones by 13% in the median and were mostly too high, most of all in the magnets Fe and FeSn, at 1.7 and 2.6 times the measured."}, "notes": ["BoltzTraP2 interpolated the bands from 600 irreducible k-points. The sums over the Fermi surface are at 300 K, without spin–orbit coupling. The plasma frequency is Drude's, unscreened. All electrons are taken to have one mean free path λ, which isn't calculated. Correlations that make electrons heavier are left out.", "These are the figures of the magnetic order that is given, and can change much with that order.", "Where Ce's 4f states lie at the Fermi level, their correlation can make the real velocity and plasma frequency far lower.", "The remaining notes are on the crystal's structure and ground state.", "r²SCAN leaves the 4f electron of trivalent Ce at the Fermi level, which can make an insulator a metal. A partly filled 4f shell has several states in r²SCAN, and a calculation can end in one that is up to 0.1 eV per atom above the lowest.", "r²SCAN can give a metal moments that are too large, or that the real one lacks, and can choose the wrong order."], "structure": {"cell": {"a": 4.15, "b": 17.548, "c": 4.099}, "sites": [["Ce", "4c", 0, 0.0989, 0.25], ["Mn", "4c", 0, 0.7503, 0.25], ["Si", "4c", 0, 0.329, 0.25], ["Si", "4c", 0, 0.4668, 0.25]], "relaxed_in": "r²SCAN", "starting_structure": "a measured one from the Crystallography Open Database"}, "values": {"plasma_frequency_eV": 1.67, "rms_fermi_velocity_1e5_m_per_s": 1.67, "resistivity_times_mean_free_path_1e-16_ohm_m2": 32.7, "lowest_plasma_frequency_eV": 1.38, "highest_plasma_frequency_eV": 1.87, "resistivity_times_mean_free_path_along_best_axis_1e-16_ohm_m2": 27.2, "resistivity_times_mean_free_path_along_worst_axis_1e-16_ohm_m2": 41.8}, "ground_state": {"method": "r²SCAN", "program": "dft", "energy_above_hull_meV_per_atom": 0, "magnetic_order": "antiferromagnetic"}, "notes_on_the_results": {"notes": ["The plasma frequency is 1.87 eV along a, 1.70 along c and 1.38 along b, with a root mean square of 1.67. On their own k-mesh, these sums have 0.71 states per eV and atom at the Fermi level.", "The resistivity times λ is 27.2 × 10⁻¹⁶ Ω m² along a, 32.3 along c and 41.8 along b, with a harmonic mean of 32.7."]}, "run_times": {"this_property": ["r²SCAN single point with band energies, 5 runs (8 atoms, 576 k-points, spin-polarised): from 66 s (bands at 102 k-points) to 2.0 min (bands at 600 k-points) on 16 vCPUs (AMD EPYC), summing to 7.9 min.", "BoltzTraP2, band interpolation and Boltzmann transport, 3 runs (8 atoms, 12 bands): from 3 s (102 irreducible k-points) to 7 s (600 irreducible k-points) on 4 vCPUs (AMD EPYC), summing to 14 s.", "Together these used 2.1 vCPU-hours."]}}